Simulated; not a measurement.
{"formula": "CuAl6(PO4)4(OH)8·4H2O", "space_group": "P-1", "property": "magnetic ground state among collinear orders", "method": {"name": "r²SCAN", "program": "dft", "known_error": "On insulators without a U in our tests, it told rightly whether a magnet has a net moment or is an antiferromagnet in 124 of 135, missed measured ordered moments by 0.4 μB on average, and gave an order to 9 of 22 that really have none. Its competing phases and elements may have used any of our builds. Put on one zero, their energies agreed within 0.13 meV per atom in nine of ten, but about one magnetic run in fifty ended in another state."}, "notes": ["The moments are spins alone, and a site's is that within a sphere whose radius is about 0.4 of its atom's shortest bond.", "A label such as O1 counts that element's sites, in the structure's order."], "caution": "Some of these results are doubtful; see the notes after them.", "values": {"magnetic_order": "ferromagnetic", "kind_of_order_is_decided_in_this_method": false, "net_moment_μB_per_formula_unit": 1.0, "magnetisation_T": 0.025, "site_moments_μB": {"Cu": 0.69, "O1": 0.03, "O8": 0.03}}, "structure": {"cell": {"a": 7.402, "b": 7.626, "c": 9.889, "alpha": 68.33, "beta": 69.67, "gamma": 65.17}, "sites": [["Cu", "1a", 0, 0, 0], ["Al", "2i", 0.2449, 0.5018, 0.2429], ["Al", "2i", 0.244, 0.8154, 0.7261], ["Al", "2i", 0.2866, 0.1748, 0.7516], ["H", "2i", 0.0132, 0.6577, 0.0832], ["H", "2i", 0.146, 0.1524, 0.1785], ["H", "2i", 0.1298, 0.9347, 0.2602], ["H", "2i", 0.1747, 0.1642, 0.5438], ["H", "2i", 0.3505, 0.8831, 0.4072], ["H", "2i", 0.3455, 0.8149, 0.9505], ["H", "2i", 0.4056, 0.084, 0.3317], ["H", "2i", 0.4298, 0.3006, 0.429], ["P", "2i", 0.1598, 0.6127, 0.5406], ["P", "2i", 0.3497, 0.3853, 0.9435], ["O", "2i", 0.012, 0.7208, 0.153], ["O", "2i", 0.062, 0.0689, 0.2027], ["O", "2i", 0.0657, 0.3649, 0.3869], ["O", "2i", 0.1983, 0.6561, 0.3703], ["O", "2i", 0.2147, 0.5896, 0.8664], ["O", "2i", 0.2141, 0.7716, 0.5651], ["O", "2i", 0.2348, 0.0752, 0.6279], ["O", "2i", 0.2645, 0.9142, 0.8769], ["O", "2i", 0.2713, 0.3558, 0.1137], ["O", "2i", 0.2993, 0.4027, 0.6045], ["O", "2i", 0.3293, 0.2202, 0.9045], ["O", "2i", 0.4251, 0.9567, 0.3155], ["O", "2i", 0.4238, 0.6322, 0.0982], ["O", "2i", 0.4648, 0.2918, 0.3268]], "relaxed_in": "r²SCAN", "starting_structure": "a calculated one from the Materials Project"}, "ground_state": {"method": "r²SCAN", "program": "dft", "energy_above_hull_meV_per_atom": 0}, "notes_on_the_results": {"notes": ["Learned potentials relaxed some other structures of this formula and put them higher, and DFT didn't calculate them, so one may still be lower.", "The magnetic order is undecided, since the lowest states are too close to rank with confidence. One of them has opposed spins and no net moment, and the values are for another. The spins lie 7.4 Å or more apart and hardly couple, so they would be paramagnetic at all but the lowest temperatures.", "This is the lowest state found from nine collinear starts. With the full k-points, and relaxed only where that promised a gain, the best other state, in which the share of Cu–Cu pairs that are opposed is none at 7.40 Å, all at 7.63 Å and none at 9.89 Å, lies within 0.1 meV per Cu of it.", "Without a U, the gap in r²SCAN of a compound with moments on an open d shell can be several times too narrow."]}}